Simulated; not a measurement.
{"material": "amorphous Sn₀.₈B₀.₂O₁.₃₈N₀.₃₅ on GaN", "family": "amorphous insulators on GaN and silicon carbide", "design": {"channel": "GaN", "host": "Sn", "guest": "B", "share": 0.2, "nitrogen": 0.2}, "what": "one periodic stack of amorphous Sn₀.₈B₀.₂O₁.₃₈N₀.₃₅ and GaN(0001), with two interfaces", "formula": "Ga120Sn36B9H18N137O69", "method": "Quenched from the melt with the learned potential PET-MAD, and partly relaxed in r²SCAN with the channel's inner planes held. The barriers use this stack's line-up, HSE06 edges for the channel, and dielectric-dependent PBE0 edges for the vibrating glass. The channel is two mirrored halves, whose backs are capped with hydrogen and face each other across a gap.", "check_against_measurements": {"summary": "Barriers for holes were compared with 18 photoemission values from three groups, mostly of simple oxides on GaN. A change of insulator within one group's values was 0.63 eV off, against 1.03 eV for predicting no change, but among the metal oxides alone it was hardly better than predicting no change. Barriers for electrons failed the same check (1.6 eV off, no better than no change), and oxynitrides, the interface's own dipole and the other properties are unchecked.", "properties": {"barrier for holes": {"bar": "missed, with an error in a change of 0.63 eV, where 0.5 was allowed and predicting no change gives 1.03", "least_change_taken_as_resolved": "0.65 eV"}}, "failed": {"barrier for electrons": "an error in a change of 1.63 eV, against a bar of 0.50 and 1.60 for predicting no change"}}, "caveats": ["By our own rule, a cell is partly crystallised if its cations' strongest Bragg peak is over half a perfect crystal's. Glassy ones have 0.15 to 0.4 of it, and some lie between.", "The hybrid's gaps of these glasses can miss those of real films by about 2 eV either way. Silica's is 9.9 eV against a measured 8.9 (Afanas'ev and Stesmans, 2000), and MgO's barriers on GaN are 2.3 eV for holes and 0.1 for electrons, against a measured 1.2 and 2.8 (Supardan and colleagues, 2019)."], "caution": "Some of these results are doubtful; see the notes after them.", "quench_ps": 13.8, "partly_crystallised": false, "strongest_bragg_peak_of_the_cations": 0.167, "barriers_ev": {"electrons": 0.073, "holes": -0.797}, "r2scan_gap_at_one_k_point_ev": 0.048, "largest_force_left_ev_angstrom": 0.094, "structure_from_learned_potential": {"lattice_angstrom": [[9.567, 5.524, 0.0], [-9.567, 5.524, 0.0], [0.0, 0.0, 47.332]], "sites_fractional": [["Ga", 0.9955, 0.499, 0.5921], ["Ga", 0.1603, 0.8295, 0.5927], ["Ga", 0.9984, 0.998, 0.5927], ["Ga", 0.1667, 0.332, 0.5938], ["Ga", 0.3289, 0.6641, 0.5926], ["Ga", 0.3259, 0.1646, 0.593], ["Ga", 0.4985, 0.5003, 0.5927], ["Ga", 0.6638, 0.8308, 0.5893], ["Ga", 0.4997, 0.9951, 0.5952], ["Ga", 0.6599, 0.3278, 0.5938], ["Ga", 0.8303, 0.663, 0.5929], ["Ga", 0.8323, 0.164, 0.5914], ["N", 0.163, 0.6647, 0.579], ["N", 0.3324, 0.9973, 0.5807], ["N", 0.1633, 0.1655, 0.5786], ["N", 0.3325, 0.5003, 0.5791], ["N", 0.4948, 0.8307, 0.5788], ["N", 0.4946, 0.3313, 0.5799], ["N", 0.6656, 0.6637, 0.5786], ["N", 0.8323, 0.9986, 0.5784], ["N", 0.6625, 0.1608, 0.5792], ["N", 0.8263, 0.4953, 0.5789], ["N", 0.9958, 0.829, 0.5788], ["N", 0.9992, 0.3327, 0.5797], ["Ga", 0.1662, 0.6665, 0.538], ["Ga", 0.3338, 0.9997, 0.5388], ["Ga", 0.1666, 0.1668, 0.538], ["Ga", 0.3333, 0.5, 0.5381], ["Ga", 0.4985, 0.8335, 0.5378], ["Ga", 0.4995, 0.3331, 0.5384], ["Ga", 0.6668, 0.6656, 0.5376], ["Ga", 0.8341, 0.0004, 0.5375], ["Ga", 0.6656, 0.1656, 0.5383], ["Ga", 0.8321, 0.4993, 0.5381], ["Ga", 0.9995, 0.8327, 0.538], ["Ga", 0.0005, 0.3334, 0.5383], ["N", 0.0, 0.5, 0.5244], ["N", 0.1667, 0.8333, 0.5244], ["N", 0.0, 0.0, 0.5244], ["N", 0.1667, 0.3333, 0.5244], ["N", 0.3333, 0.6667, 0.5244], ["N", 0.3333, 0.1667, 0.5244], ["N", 0.5, 0.5, 0.5244], ["N", 0.6667, 0.8333, 0.5244], ["N", 0.5, 0.0, 0.5244], ["N", 0.6667, 0.3333, 0.5244], ["N", 0.8333, 0.6667, 0.5244], ["N", 0.8333, 0.1667, 0.5244], ["Ga", 0.0, 0.5, 0.483], ["Ga", 0.1667, 0.8333, 0.483], ["Ga", 0.0, 0.0, 0.483], ["Ga", 0.1667, 0.3333, 0.483], ["Ga", 0.3333, 0.6667, 0.483], ["Ga", 0.3333, 0.1667, 0.483], ["Ga", 0.5, 0.5, 0.483], ["Ga", 0.6667, 0.8333, 0.483], ["Ga", 0.5, 0.0, 0.483], ["Ga", 0.6667, 0.3333, 0.483], ["Ga", 0.8333, 0.6667, 0.483], ["Ga", 0.8333, 0.1667, 0.483], ["N", 0.1667, 0.6667, 0.4695], ["N", 0.3333, 1.0, 0.4695], ["N", 0.1667, 0.1667, 0.4695], ["N", 0.3333, 0.5, 0.4695], ["N", 0.5, 0.8333, 0.4695], ["N", 0.5, 0.3333, 0.4695], ["N", 0.6667, 0.6667, 0.4695], ["N", 0.8333, 1.0, 0.4695], ["N", 0.6667, 0.1667, 0.4695], ["N", 0.8333, 0.5, 0.4695], ["N", 0.0, 0.8333, 0.4695], ["N", 1.0, 0.3333, 0.4695], ["Ga", 0.1667, 0.6667, 0.4282], ["Ga", 0.3333, 1.0, 0.4282], ["Ga", 0.1667, 0.1667, 0.4282], ["Ga", 0.3333, 0.5, 0.4282], ["Ga", 0.5, 0.8333, 0.4282], ["Ga", 0.5, 0.3333, 0.4282], ["Ga", 0.6667, 0.6667, 0.4282], ["Ga", 0.8333, 1.0, 0.4282], ["Ga", 0.6667, 0.1667, 0.4282], ["Ga", 0.8333, 0.5, 0.4282], ["Ga", 0.0, 0.8333, 0.4282], ["Ga", 1.0, 0.3333, 0.4282], ["N", 0.0, 0.5, 0.4146], ["N", 0.1667, 0.8333, 0.4146], ["N", 0.0, 0.0, 0.4146], ["N", 0.1667, 0.3333, 0.4146], ["N", 0.3333, 0.6667, 0.4146], ["N", 0.3333, 0.1667, 0.4146], ["N", 0.5, 0.5, 0.4146], ["N", 0.6667, 0.8333, 0.4146], ["N", 0.5, 0.0, 0.4146], ["N", 0.6667, 0.3333, 0.4146], ["N", 0.8333, 0.6667, 0.4146], ["N", 0.8333, 0.1667, 0.4146], ["Ga", 0.0, 0.5, 0.3733], ["Ga", 0.1667, 0.8333, 0.3733], ["Ga", 0.0, 0.0, 0.3733], ["Ga", 0.1667, 0.3333, 0.3733], ["Ga", 0.3333, 0.6667, 0.3733], ["Ga", 0.3333, 0.1667, 0.3733], ["Ga", 0.5, 0.5, 0.3733], ["Ga", 0.6667, 0.8333, 0.3733], ["Ga", 0.5, 0.0, 0.3733], ["Ga", 0.6667, 0.3333, 0.3733], ["Ga", 0.8333, 0.6667, 0.3733], ["Ga", 0.8333, 0.1667, 0.3733], ["N", 0.1667, 0.6667, 0.3598], ["N", 0.3333, 1.0, 0.3598], ["N", 0.1667, 0.1667, 0.3598], ["N", 0.3333, 0.5, 0.3598], ["N", 0.5, 0.8333, 0.3598], ["N", 0.5, 0.3333, 0.3598], ["N", 0.6667, 0.6667, 0.3598], ["N", 0.8333, 1.0, 0.3598], ["N", 0.6667, 0.1667, 0.3598], ["N", 0.8333, 0.5, 0.3598], ["N", 0.0, 0.8333, 0.3598], ["N", 1.0, 0.3333, 0.3598], ["H", 0.3333, 1.0, 0.3382], ["H", 0.1667, 0.1667, 0.3382], ["H", 0.3333, 0.5, 0.3382], ["H", 0.5, 0.8333, 0.3382], ["H", 0.6667, 0.6667, 0.3382], ["H", 0.6667, 0.1667, 0.3382], ["H", 0.8333, 0.5, 0.3382], ["H", 0.0, 0.8333, 0.3382], ["H", 1.0, 0.3333, 0.3382], ["Ga", 0.005, 0.5053, 0.9997], ["Ga", 0.1633, 0.8335, 0.9972], ["Ga", 0.0007, 0.9984, 0.9991], ["Ga", 0.168, 0.3319, 0.999], ["Ga", 0.3336, 0.663, 0.0005], ["Ga", 0.3394, 0.1672, 0.9985], ["Ga", 0.5088, 0.5032, 0.0005], ["Ga", 0.6672, 0.8305, 0.9984], ["Ga", 0.5019, 0.9965, 0.9997], ["Ga", 0.6768, 0.3375, 0.0037], ["Ga", 0.8301, 0.6655, 0.0004], ["Ga", 0.8345, 0.1649, 0.9985], ["N", 0.1709, 0.6704, 0.0136], ["N", 0.3346, 0.9985, 0.0123], ["N", 0.1701, 0.1656, 0.0126], ["N", 0.3352, 0.4964, 0.0134], ["N", 0.5001, 0.8304, 0.0136], ["N", 0.5049, 0.3322, 0.014], ["N", 0.6675, 0.6694, 0.0153], ["N", 0.8338, 0.9991, 0.0129], ["N", 0.6677, 0.1629, 0.0141], ["N", 0.84, 0.5057, 0.0155], ["N", 0.9992, 0.833, 0.0136], ["N", 0.0013, 0.3328, 0.0127], ["Ga", 0.1671, 0.6677, 0.0543], ["Ga", 0.3331, 0.9994, 0.0537], ["Ga", 0.167, 0.1663, 0.0539], ["Ga", 0.3335, 0.4993, 0.0544], ["Ga", 0.5004, 0.8328, 0.0544], ["Ga", 0.5, 0.3329, 0.0548], ["Ga", 0.667, 0.6675, 0.0552], ["Ga", 0.8332, 0.9995, 0.0539], ["Ga", 0.6669, 0.1652, 0.0548], ["Ga", 0.835, 0.5018, 0.0555], ["Ga", 0.0002, 0.8333, 0.0542], ["Ga", 0.9999, 0.3331, 0.054], ["N", 0.0, 0.5, 0.0684], ["N", 0.1667, 0.8333, 0.0684], ["N", 0.0, 0.0, 0.0684], ["N", 0.1667, 0.3333, 0.0684], ["N", 0.3333, 0.6667, 0.0684], ["N", 0.3333, 0.1667, 0.0684], ["N", 0.5, 0.5, 0.0684], ["N", 0.6667, 0.8333, 0.0684], ["N", 0.5, 0.0, 0.0684], ["N", 0.6667, 0.3333, 0.0684], ["N", 0.8333, 0.6667, 0.0684], ["N", 0.8333, 0.1667, 0.0684], ["Ga", 0.0, 0.5, 0.1097], ["Ga", 0.1667, 0.8333, 0.1097], ["Ga", 0.0, 0.0, 0.1097], ["Ga", 0.1667, 0.3333, 0.1097], ["Ga", 0.3333, 0.6667, 0.1097], ["Ga", 0.3333, 0.1667, 0.1097], ["Ga", 0.5, 0.5, 0.1097], ["Ga", 0.6667, 0.8333, 0.1097], ["Ga", 0.5, 0.0, 0.1097], ["Ga", 0.6667, 0.3333, 0.1097], ["Ga", 0.8333, 0.6667, 0.1097], ["Ga", 0.8333, 0.1667, 0.1097], ["N", 0.1667, 0.6667, 0.1233], ["N", 0.3333, 1.0, 0.1233], ["N", 0.1667, 0.1667, 0.1233], ["N", 0.3333, 0.5, 0.1233], ["N", 0.5, 0.8333, 0.1233], ["N", 0.5, 0.3333, 0.1233], ["N", 0.6667, 0.6667, 0.1233], ["N", 0.8333, 1.0, 0.1233], ["N", 0.6667, 0.1667, 0.1233], ["N", 0.8333, 0.5, 0.1233], ["N", 0.0, 0.8333, 0.1233], ["N", 1.0, 0.3333, 0.1233], ["Ga", 0.1667, 0.6667, 0.1646], ["Ga", 0.3333, 1.0, 0.1646], ["Ga", 0.1667, 0.1667, 0.1646], ["Ga", 0.3333, 0.5, 0.1646], ["Ga", 0.5, 0.8333, 0.1646], ["Ga", 0.5, 0.3333, 0.1646], ["Ga", 0.6667, 0.6667, 0.1646], ["Ga", 0.8333, 1.0, 0.1646], ["Ga", 0.6667, 0.1667, 0.1646], ["Ga", 0.8333, 0.5, 0.1646], ["Ga", 0.0, 0.8333, 0.1646], ["Ga", 1.0, 0.3333, 0.1646], ["N", 0.0, 0.5, 0.1781], ["N", 0.1667, 0.8333, 0.1781], ["N", 0.0, 0.0, 0.1781], ["N", 0.1667, 0.3333, 0.1781], ["N", 0.3333, 0.6667, 0.1781], ["N", 0.3333, 0.1667, 0.1781], ["N", 0.5, 0.5, 0.1781], ["N", 0.6667, 0.8333, 0.1781], ["N", 0.5, 0.0, 0.1781], ["N", 0.6667, 0.3333, 0.1781], ["N", 0.8333, 0.6667, 0.1781], ["N", 0.8333, 0.1667, 0.1781], ["Ga", 0.0, 0.5, 0.2195], ["Ga", 0.1667, 0.8333, 0.2195], ["Ga", 0.0, 0.0, 0.2195], ["Ga", 0.1667, 0.3333, 0.2195], ["Ga", 0.3333, 0.6667, 0.2195], ["Ga", 0.3333, 0.1667, 0.2195], ["Ga", 0.5, 0.5, 0.2195], ["Ga", 0.6667, 0.8333, 0.2195], ["Ga", 0.5, 0.0, 0.2195], ["Ga", 0.6667, 0.3333, 0.2195], ["Ga", 0.8333, 0.6667, 0.2195], ["Ga", 0.8333, 0.1667, 0.2195], ["N", 0.1667, 0.6667, 0.233], ["N", 0.3333, 1.0, 0.233], ["N", 0.1667, 0.1667, 0.233], ["N", 0.3333, 0.5, 0.233], ["N", 0.5, 0.8333, 0.233], ["N", 0.5, 0.3333, 0.233], ["N", 0.6667, 0.6667, 0.233], ["N", 0.8333, 1.0, 0.233], ["N", 0.6667, 0.1667, 0.233], ["N", 0.8333, 0.5, 0.233], ["N", 0.0, 0.8333, 0.233], ["N", 1.0, 0.3333, 0.233], ["H", 0.3333, 1.0, 0.2546], ["H", 0.1667, 0.1667, 0.2546], ["H", 0.3333, 0.5, 0.2546], ["H", 0.5, 0.8333, 0.2546], ["H", 0.6667, 0.6667, 0.2546], ["H", 0.6667, 0.1667, 0.2546], ["H", 0.8333, 0.5, 0.2546], ["H", 0.0, 0.8333, 0.2546], ["H", 1.0, 0.3333, 0.2546], ["O", 0.0882, 0.2482, 0.845], ["O", 0.768, 0.1611, 0.7482], ["O", 0.0235, 0.3254, 0.7243], ["Sn", 0.0992, 0.2871, 0.7704], ["O", 0.5283, 0.4745, 0.751], ["Sn", 0.9575, 0.8027, 0.9391], ["O", 0.8934, 0.8861, 0.9088], ["O", 0.7698, 0.9794, 0.7219], ["Sn", 0.8635, 0.5114, 0.8866], ["O", 0.3276, 0.6541, 0.9611], ["Sn", 0.6637, 0.2045, 0.7167], ["O", 0.697, 0.1051, 0.9026], ["N", 0.0823, 0.0874, 0.692], ["O", 0.9594, 0.2772, 0.7988], ["O", 0.9511, 0.6282, 0.8522], ["O", 0.7798, 0.2303, 0.8365], ["O", 0.8171, 0.6569, 0.6328], ["Sn", 0.9954, 0.3652, 0.8401], ["N", 0.8756, 0.4551, 0.6855], ["Sn", 0.6723, 0.6865, 0.6551], ["Sn", 0.3307, 0.4986, 0.6536], ["Sn", 0.648, 0.1841, 0.8702], ["Sn", 0.1586, 0.6797, 0.9363], ["Sn", 0.0586, 0.5068, 0.7071], ["O", 0.6478, 0.3526, 0.7373], ["O", 0.4083, 0.531, 0.904], ["N", 0.9046, 0.804, 0.7413], ["O", 0.1064, 0.543, 0.8181], ["B", 0.9607, 0.767, 0.7608], ["Sn", 0.971, 0.1237, 0.9306], ["O", 0.3125, 0.1482, 0.6323], ["Sn", 0.4287, 0.8174, 0.8744], ["O", 0.7271, 0.1504, 0.6809], ["O", 0.098, 0.125, 0.7988], ["N", 0.6464, 0.3067, 0.633], ["Sn", 0.7585, 0.8407, 0.8769], ["N", 0.1409, 0.83, 0.9581], ["O", 0.9891, 0.9886, 0.9602], ["O", 0.1462, 0.6784, 0.6782], ["O", 0.8366, 0.0301, 0.8618], ["O", 0.2898, 0.9743, 0.7842], ["Sn", 0.5466, 0.4264, 0.7096], ["O", 0.2575, 0.3283, 0.7427], ["O", 0.3727, 0.2839, 0.9155], ["O", 0.6622, 0.6382, 0.8655], ["N", 0.5298, 0.5067, 0.9617], ["O", 0.5455, 0.2575, 0.6902], ["Sn", 0.1674, 0.6831, 0.7713], ["Sn", 0.3499, 0.4299, 0.9397], ["O", 0.9975, 0.9937, 0.6303], ["O", 0.6557, 0.8258, 0.628], ["N", 0.7961, 0.653, 0.9618], ["O", 0.1974, 0.5194, 0.7625], ["O", 0.767, 0.365, 0.7879], ["Sn", 0.391, 0.0647, 0.821], ["O", 0.1898, 0.46, 0.6843], ["O", 0.5101, 0.1835, 0.924], ["O", 0.1909, 0.3408, 0.6315], ["Sn", 0.908, 0.9166, 0.7088], ["O", 0.6885, 0.587, 0.6882], ["O", 0.062, 0.6338, 0.7352], ["Sn", 0.7473, 0.1818, 0.7927], ["B", 0.394, 0.9576, 0.7734], ["O", 0.2988, 0.7594, 0.8101], ["B", 0.4519, 0.7042, 0.702], ["N", 0.527, 0.0313, 0.7906], ["O", 0.4499, 0.2584, 0.8035], ["O", 0.2678, 0.6522, 0.8559], ["O", 0.7441, 0.3417, 0.9675], ["Sn", 0.9607, 0.6444, 0.6604], ["O", 0.9822, 0.819, 0.6782], ["N", 0.5102, 0.6794, 0.7914], ["O", 0.4892, 0.0311, 0.7235], ["Sn", 0.1322, 0.0018, 0.6582], ["Sn", 0.6719, 0.1728, 0.9392], ["B", 0.2255, 0.6523, 0.8293], ["Sn", 0.5372, 0.8607, 0.8054], ["O", 0.9987, 0.675, 0.9109], ["N", 0.6578, 0.3742, 0.873], ["O", 0.4169, 0.8103, 0.7031], ["O", 0.5308, 0.9943, 0.9609], ["O", 0.8312, 0.1544, 0.959], ["N", 0.6882, 0.5623, 0.8069], ["Sn", 0.3082, 0.8161, 0.6561], ["Sn", 0.4996, 0.811, 0.9383], ["O", 0.3044, 0.989, 0.6733], ["O", 0.8784, 0.8475, 0.8347], ["O", 0.2829, 0.397, 0.7957], ["N", 0.4855, 0.0048, 0.8525], ["O", 0.2664, 0.1031, 0.8445], ["Sn", 0.6145, 0.3999, 0.7798], ["Sn", 0.5275, 0.4492, 0.8877], ["O", 0.3706, 0.3762, 0.686], ["O", 0.7546, 0.0024, 0.8018], ["O", 0.9612, 0.4031, 0.8783], ["O", 0.144, 0.8137, 0.6321], ["B", 0.8338, 0.082, 0.7409], ["N", 0.0099, 0.7266, 0.7839], ["Sn", 0.5528, 0.6036, 0.8277], ["O", 0.507, 0.5308, 0.6321], ["B", 0.4213, 0.8915, 0.7274], ["O", 0.3119, 0.6573, 0.632], ["O", 0.5907, 0.827, 0.8988], ["O", 0.7656, 0.8762, 0.6751], ["B", 0.8658, 0.4287, 0.95], ["O", 0.4166, 0.4275, 0.849], ["O", 0.5579, 0.788, 0.8439], ["Sn", 0.1679, 0.285, 0.7045], ["Sn", 0.3898, 0.538, 0.7618], ["O", 0.9548, 0.1053, 0.7528], ["O", 0.6753, 0.5525, 0.9186], ["O", 0.8224, 0.3851, 0.9231], ["Sn", 0.9328, 0.0476, 0.8252], ["O", 0.6539, 0.8227, 0.96], ["N", 0.3613, 0.8407, 0.7545], ["O", 0.1708, 0.3274, 0.9596], ["O", 0.3551, 0.1866, 0.9604], ["B", 0.6641, 0.5705, 0.9471], ["Sn", 0.6922, 0.987, 0.6543], ["Sn", 0.8875, 0.6807, 0.8191], ["O", 0.8287, 0.16, 0.6314], ["N", 0.0015, 0.5146, 0.9602], ["B", 0.414, 0.2115, 0.9344], ["O", 0.4546, 0.63, 0.7235], ["Sn", 0.2672, 0.2626, 0.8254], ["Sn", 0.4751, 0.1552, 0.6535], ["N", 0.5006, 0.9785, 0.6383], ["Sn", 0.8188, 0.3232, 0.6519], ["O", 0.9691, 0.498, 0.6307], ["O", 0.482, 0.6805, 0.6745], ["N", 0.3392, 0.7918, 0.9134]]}, "structure_after_r2scan": {"lattice_angstrom": [[9.567, 5.524, 0.0], [-9.567, 5.524, 0.0], [0.0, 0.0, 47.332]], "sites_fractional": [["Ga", 0.9968, 0.5006, 0.592], ["Ga", 0.1613, 0.8307, 0.5927], ["Ga", 0.9995, 0.9992, 0.5927], ["Ga", 0.168, 0.3334, 0.5938], ["Ga", 0.3296, 0.6654, 0.5926], ["Ga", 0.3271, 0.1658, 0.5929], ["Ga", 0.4994, 0.5017, 0.5928], ["Ga", 0.665, 0.8321, 0.5893], ["Ga", 0.5006, 0.9962, 0.595], ["Ga", 0.6612, 0.3291, 0.5935], ["Ga", 0.8311, 0.6643, 0.5928], ["Ga", 0.8336, 0.1654, 0.5913], ["N", 0.1641, 0.666, 0.5791], ["N", 0.3333, 0.9984, 0.5808], ["N", 0.1645, 0.1668, 0.5788], ["N", 0.3336, 0.5018, 0.5792], ["N", 0.4959, 0.8317, 0.579], ["N", 0.4956, 0.3327, 0.58], ["N", 0.6664, 0.6649, 0.5787], ["N", 0.8335, 0.9999, 0.5785], ["N", 0.6636, 0.1617, 0.5792], ["N", 0.8276, 0.4969, 0.579], ["N", 0.9968, 0.8302, 0.579], ["N", 0.0005, 0.3342, 0.5798], ["Ga", 0.1664, 0.6667, 0.5379], ["Ga", 0.3339, 0.9999, 0.5387], ["Ga", 0.1666, 0.167, 0.538], ["Ga", 0.3334, 0.5002, 0.5381], ["Ga", 0.4987, 0.8336, 0.5378], ["Ga", 0.4995, 0.3333, 0.5384], ["Ga", 0.6669, 0.6657, 0.5376], ["Ga", 0.8343, 0.0007, 0.5375], ["Ga", 0.6657, 0.1656, 0.5382], ["Ga", 0.8322, 0.4995, 0.538], ["Ga", 0.9995, 0.8328, 0.538], ["Ga", 0.0007, 0.3337, 0.5382], ["N", 0.0, 0.5, 0.5244], ["N", 0.1667, 0.8333, 0.5244], ["N", 0.0, 0.0, 0.5244], ["N", 0.1667, 0.3333, 0.5244], ["N", 0.3333, 0.6667, 0.5244], ["N", 0.3333, 0.1667, 0.5244], ["N", 0.5, 0.5, 0.5244], ["N", 0.6667, 0.8333, 0.5244], ["N", 0.5, 0.0, 0.5244], ["N", 0.6667, 0.3333, 0.5244], ["N", 0.8333, 0.6667, 0.5244], ["N", 0.8333, 0.1667, 0.5244], ["Ga", 0.0, 0.5, 0.483], ["Ga", 0.1667, 0.8333, 0.483], ["Ga", 0.0, 0.0, 0.483], ["Ga", 0.1667, 0.3333, 0.483], ["Ga", 0.3333, 0.6667, 0.483], ["Ga", 0.3333, 0.1667, 0.483], ["Ga", 0.5, 0.5, 0.483], ["Ga", 0.6667, 0.8333, 0.483], ["Ga", 0.5, 0.0, 0.483], ["Ga", 0.6667, 0.3333, 0.483], ["Ga", 0.8333, 0.6667, 0.483], ["Ga", 0.8333, 0.1667, 0.483], ["N", 0.1667, 0.6667, 0.4695], ["N", 0.3333, 1.0, 0.4695], ["N", 0.1667, 0.1667, 0.4695], ["N", 0.3333, 0.5, 0.4695], ["N", 0.5, 0.8333, 0.4695], ["N", 0.5, 0.3333, 0.4695], ["N", 0.6667, 0.6667, 0.4695], ["N", 0.8333, 1.0, 0.4695], ["N", 0.6667, 0.1667, 0.4695], ["N", 0.8333, 0.5, 0.4695], ["N", 0.0, 0.8333, 0.4695], ["N", 1.0, 0.3333, 0.4695], ["Ga", 0.1667, 0.6667, 0.4282], ["Ga", 0.3333, 1.0, 0.4282], ["Ga", 0.1667, 0.1667, 0.4282], ["Ga", 0.3333, 0.5, 0.4282], ["Ga", 0.5, 0.8333, 0.4282], ["Ga", 0.5, 0.3333, 0.4282], ["Ga", 0.6667, 0.6667, 0.4282], ["Ga", 0.8333, 1.0, 0.4282], ["Ga", 0.6667, 0.1667, 0.4282], ["Ga", 0.8333, 0.5, 0.4282], ["Ga", 0.0, 0.8333, 0.4282], ["Ga", 1.0, 0.3333, 0.4282], ["N", 0.0, 0.5, 0.4146], ["N", 0.1667, 0.8333, 0.4146], ["N", 0.0, 0.0, 0.4146], ["N", 0.1667, 0.3333, 0.4146], ["N", 0.3333, 0.6667, 0.4146], ["N", 0.3333, 0.1667, 0.4146], ["N", 0.5, 0.5, 0.4146], ["N", 0.6667, 0.8333, 0.4146], ["N", 0.5, 0.0, 0.4146], ["N", 0.6667, 0.3333, 0.4146], ["N", 0.8333, 0.6667, 0.4146], ["N", 0.8333, 0.1667, 0.4146], ["Ga", 0.0, 0.5, 0.3733], ["Ga", 0.1667, 0.8333, 0.3733], ["Ga", 0.0, 0.0, 0.3733], ["Ga", 0.1667, 0.3333, 0.3733], ["Ga", 0.3333, 0.6667, 0.3733], ["Ga", 0.3333, 0.1667, 0.3733], ["Ga", 0.5, 0.5, 0.3733], ["Ga", 0.6667, 0.8333, 0.3733], ["Ga", 0.5, 0.0, 0.3733], ["Ga", 0.6667, 0.3333, 0.3733], ["Ga", 0.8333, 0.6667, 0.3733], ["Ga", 0.8333, 0.1667, 0.3733], ["N", 0.1667, 0.6667, 0.3598], ["N", 0.3333, 1.0, 0.3598], ["N", 0.1667, 0.1667, 0.3598], ["N", 0.3333, 0.5, 0.3598], ["N", 0.5, 0.8333, 0.3598], ["N", 0.5, 0.3333, 0.3598], ["N", 0.6667, 0.6667, 0.3598], ["N", 0.8333, 1.0, 0.3598], ["N", 0.6667, 0.1667, 0.3598], ["N", 0.8333, 0.5, 0.3598], ["N", 0.0, 0.8333, 0.3598], ["N", 1.0, 0.3333, 0.3598], ["H", 0.3333, 1.0, 0.3382], ["H", 0.1667, 0.1667, 0.3382], ["H", 0.3333, 0.5, 0.3382], ["H", 0.5, 0.8333, 0.3382], ["H", 0.6667, 0.6667, 0.3382], ["H", 0.6667, 0.1667, 0.3382], ["H", 0.8333, 0.5, 0.3382], ["H", 0.0, 0.8333, 0.3382], ["H", 1.0, 0.3333, 0.3382], ["Ga", 0.0046, 0.5068, 1.0], ["Ga", 0.1642, 0.8357, 0.9984], ["Ga", 0.0008, 0.0002, 0.9996], ["Ga", 0.1682, 0.3332, 0.9995], ["Ga", 0.334, 0.664, 0.0004], ["Ga", 0.3395, 0.1699, 0.9987], ["Ga", 0.5094, 0.5047, 0.0011], ["Ga", 0.6667, 0.8326, 0.9988], ["Ga", 0.5025, 0.9991, 0.9998], ["Ga", 0.6764, 0.3389, 0.004], ["Ga", 0.8306, 0.6667, 0.0011], ["Ga", 0.8345, 0.1667, 0.9987], ["N", 0.1715, 0.6714, 0.0133], ["N", 0.3353, 0.001, 0.0122], ["N", 0.1702, 0.1671, 0.0125], ["N", 0.3357, 0.4981, 0.0132], ["N", 0.4996, 0.8321, 0.0133], ["N", 0.505, 0.3339, 0.0139], ["N", 0.6684, 0.6717, 0.0153], ["N", 0.8339, 0.0012, 0.0128], ["N", 0.6684, 0.1652, 0.0137], ["N", 0.8402, 0.5065, 0.0156], ["N", 0.9995, 0.8348, 0.0137], ["N", 0.0015, 0.3352, 0.0124], ["Ga", 0.1674, 0.6678, 0.0545], ["Ga", 0.3334, 0.9999, 0.054], ["Ga", 0.1671, 0.1665, 0.0542], ["Ga", 0.3335, 0.4997, 0.0547], ["Ga", 0.5002, 0.833, 0.0545], ["Ga", 0.4999, 0.3331, 0.0551], ["Ga", 0.6672, 0.6679, 0.0555], ["Ga", 0.8331, 0.9998, 0.0542], ["Ga", 0.667, 0.1655, 0.055], ["Ga", 0.835, 0.5019, 0.0558], ["Ga", 0.9999, 0.8335, 0.0546], ["Ga", 0.9999, 0.3335, 0.0542], ["N", 0.0, 0.5, 0.0684], ["N", 0.1667, 0.8333, 0.0684], ["N", 0.0, 0.0, 0.0684], ["N", 0.1667, 0.3333, 0.0684], ["N", 0.3333, 0.6667, 0.0684], ["N", 0.3333, 0.1667, 0.0684], ["N", 0.5, 0.5, 0.0684], ["N", 0.6667, 0.8333, 0.0684], ["N", 0.5, 0.0, 0.0684], ["N", 0.6667, 0.3333, 0.0684], ["N", 0.8333, 0.6667, 0.0684], ["N", 0.8333, 0.1667, 0.0684], ["Ga", 0.0, 0.5, 0.1097], ["Ga", 0.1667, 0.8333, 0.1097], ["Ga", 0.0, 0.0, 0.1097], ["Ga", 0.1667, 0.3333, 0.1097], ["Ga", 0.3333, 0.6667, 0.1097], ["Ga", 0.3333, 0.1667, 0.1097], ["Ga", 0.5, 0.5, 0.1097], ["Ga", 0.6667, 0.8333, 0.1097], ["Ga", 0.5, 0.0, 0.1097], ["Ga", 0.6667, 0.3333, 0.1097], ["Ga", 0.8333, 0.6667, 0.1097], ["Ga", 0.8333, 0.1667, 0.1097], ["N", 0.1667, 0.6667, 0.1233], ["N", 0.3333, 1.0, 0.1233], ["N", 0.1667, 0.1667, 0.1233], ["N", 0.3333, 0.5, 0.1233], ["N", 0.5, 0.8333, 0.1233], ["N", 0.5, 0.3333, 0.1233], ["N", 0.6667, 0.6667, 0.1233], ["N", 0.8333, 1.0, 0.1233], ["N", 0.6667, 0.1667, 0.1233], ["N", 0.8333, 0.5, 0.1233], ["N", 0.0, 0.8333, 0.1233], ["N", 1.0, 0.3333, 0.1233], ["Ga", 0.1667, 0.6667, 0.1646], ["Ga", 0.3333, 1.0, 0.1646], ["Ga", 0.1667, 0.1667, 0.1646], ["Ga", 0.3333, 0.5, 0.1646], ["Ga", 0.5, 0.8333, 0.1646], ["Ga", 0.5, 0.3333, 0.1646], ["Ga", 0.6667, 0.6667, 0.1646], ["Ga", 0.8333, 1.0, 0.1646], ["Ga", 0.6667, 0.1667, 0.1646], ["Ga", 0.8333, 0.5, 0.1646], ["Ga", 0.0, 0.8333, 0.1646], ["Ga", 1.0, 0.3333, 0.1646], ["N", 0.0, 0.5, 0.1781], ["N", 0.1667, 0.8333, 0.1781], ["N", 0.0, 0.0, 0.1781], ["N", 0.1667, 0.3333, 0.1781], ["N", 0.3333, 0.6667, 0.1781], ["N", 0.3333, 0.1667, 0.1781], ["N", 0.5, 0.5, 0.1781], ["N", 0.6667, 0.8333, 0.1781], ["N", 0.5, 0.0, 0.1781], ["N", 0.6667, 0.3333, 0.1781], ["N", 0.8333, 0.6667, 0.1781], ["N", 0.8333, 0.1667, 0.1781], ["Ga", 0.0, 0.5, 0.2195], ["Ga", 0.1667, 0.8333, 0.2195], ["Ga", 0.0, 0.0, 0.2195], ["Ga", 0.1667, 0.3333, 0.2195], ["Ga", 0.3333, 0.6667, 0.2195], ["Ga", 0.3333, 0.1667, 0.2195], ["Ga", 0.5, 0.5, 0.2195], ["Ga", 0.6667, 0.8333, 0.2195], ["Ga", 0.5, 0.0, 0.2195], ["Ga", 0.6667, 0.3333, 0.2195], ["Ga", 0.8333, 0.6667, 0.2195], ["Ga", 0.8333, 0.1667, 0.2195], ["N", 0.1667, 0.6667, 0.233], ["N", 0.3333, 1.0, 0.233], ["N", 0.1667, 0.1667, 0.233], ["N", 0.3333, 0.5, 0.233], ["N", 0.5, 0.8333, 0.233], ["N", 0.5, 0.3333, 0.233], ["N", 0.6667, 0.6667, 0.233], ["N", 0.8333, 1.0, 0.233], ["N", 0.6667, 0.1667, 0.233], ["N", 0.8333, 0.5, 0.233], ["N", 0.0, 0.8333, 0.233], ["N", 1.0, 0.3333, 0.233], ["H", 0.3333, 1.0, 0.2546], ["H", 0.1667, 0.1667, 0.2546], ["H", 0.3333, 0.5, 0.2546], ["H", 0.5, 0.8333, 0.2546], ["H", 0.6667, 0.6667, 0.2546], ["H", 0.6667, 0.1667, 0.2546], ["H", 0.8333, 0.5, 0.2546], ["H", 0.0, 0.8333, 0.2546], ["H", 1.0, 0.3333, 0.2546], ["O", 0.0924, 0.2637, 0.8456], ["O", 0.7727, 0.1719, 0.7485], ["O", 0.0238, 0.3296, 0.7237], ["Sn", 0.105, 0.2965, 0.7712], ["O", 0.5329, 0.4857, 0.7508], ["Sn", 0.9551, 0.8094, 0.9391], ["O", 0.8959, 0.8955, 0.9087], ["O", 0.779, 0.9937, 0.7218], ["Sn", 0.8669, 0.5247, 0.8858], ["O", 0.3272, 0.65, 0.9601], ["Sn", 0.6691, 0.2124, 0.7166], ["O", 0.7005, 0.1205, 0.9019], ["N", 0.086, 0.0946, 0.6919], ["O", 0.9638, 0.2925, 0.7986], ["O", 0.952, 0.6429, 0.8516], ["O", 0.7831, 0.2463, 0.8367], ["O", 0.8187, 0.6608, 0.6329], ["Sn", 0.9992, 0.3796, 0.8399], ["N", 0.877, 0.4604, 0.6854], ["Sn", 0.6743, 0.6914, 0.6552], ["Sn", 0.3326, 0.5031, 0.6537], ["Sn", 0.6473, 0.1962, 0.8697], ["Sn", 0.1586, 0.6849, 0.935], ["Sn", 0.059, 0.5113, 0.707], ["O", 0.6442, 0.3537, 0.7377], ["O", 0.4112, 0.5481, 0.9049], ["N", 0.9002, 0.8065, 0.741], ["O", 0.1097, 0.5579, 0.8177], ["B", 0.9629, 0.7745, 0.7601], ["Sn", 0.9777, 0.1358, 0.9316], ["O", 0.3152, 0.152, 0.6324], ["Sn", 0.4304, 0.8321, 0.8745], ["O", 0.7301, 0.1561, 0.6807], ["O", 0.1026, 0.1382, 0.7997], ["N", 0.6478, 0.3082, 0.6328], ["Sn", 0.759, 0.8541, 0.8776], ["N", 0.1346, 0.826, 0.9589], ["O", 0.9911, 0.9936, 0.9602], ["O", 0.1464, 0.6829, 0.6786], ["O", 0.84, 0.0426, 0.8623], ["O", 0.2927, 0.9881, 0.7838], ["Sn", 0.5486, 0.4299, 0.7096], ["O", 0.2602, 0.3355, 0.7432], ["O", 0.3794, 0.3016, 0.9165], ["O", 0.6645, 0.6522, 0.8659], ["N", 0.5305, 0.5123, 0.9619], ["O", 0.5492, 0.2632, 0.6898], ["Sn", 0.1707, 0.691, 0.7712], ["Sn", 0.3493, 0.4462, 0.9404], ["O", 0.0006, 0.9964, 0.6304], ["O", 0.6611, 0.8316, 0.6281], ["N", 0.7981, 0.6521, 0.9618], ["O", 0.2029, 0.5291, 0.7625], ["O", 0.7715, 0.3795, 0.788], ["Sn", 0.3926, 0.0764, 0.8205], ["O", 0.1929, 0.4664, 0.6844], ["O", 0.5113, 0.1929, 0.9235], ["O", 0.1938, 0.3451, 0.6317], ["Sn", 0.9113, 0.9251, 0.7088], ["O", 0.6889, 0.5909, 0.6883], ["O", 0.0563, 0.6321, 0.7361], ["Sn", 0.7507, 0.1953, 0.7928], ["B", 0.3952, 0.9693, 0.7728], ["O", 0.3033, 0.7718, 0.8097], ["B", 0.4531, 0.7113, 0.7019], ["N", 0.5295, 0.0431, 0.7901], ["O", 0.4557, 0.2722, 0.8042], ["O", 0.2682, 0.6688, 0.8561], ["O", 0.739, 0.349, 0.9667], ["Sn", 0.9633, 0.65, 0.6602], ["O", 0.9843, 0.8246, 0.6783], ["N", 0.5154, 0.6924, 0.7916], ["O", 0.4956, 0.0378, 0.7228], ["Sn", 0.1352, 0.0073, 0.6584], ["Sn", 0.6717, 0.1793, 0.939], ["B", 0.2285, 0.6671, 0.8292], ["Sn", 0.5426, 0.8751, 0.8056], ["O", 0.0008, 0.6879, 0.9106], ["N", 0.6598, 0.388, 0.873], ["O", 0.4141, 0.815, 0.7025], ["O", 0.5321, 0.9992, 0.9604], ["O", 0.8326, 0.1625, 0.9587], ["N", 0.6895, 0.5753, 0.8068], ["Sn", 0.3101, 0.8198, 0.6566], ["Sn", 0.4993, 0.8166, 0.9385], ["O", 0.3054, 0.9924, 0.6736], ["O", 0.8807, 0.8606, 0.8339], ["O", 0.2904, 0.4098, 0.7962], ["N", 0.4867, 0.0169, 0.852], ["O", 0.2695, 0.1145, 0.8447], ["Sn", 0.6168, 0.4104, 0.7798], ["Sn", 0.5289, 0.4634, 0.8883], ["O", 0.3728, 0.3813, 0.6865], ["O", 0.7589, 0.0169, 0.8025], ["O", 0.9735, 0.4262, 0.878], ["O", 0.146, 0.8161, 0.6323], ["B", 0.841, 0.095, 0.7412], ["N", 0.0132, 0.7374, 0.7834], ["Sn", 0.5544, 0.6163, 0.8283], ["O", 0.5088, 0.5358, 0.6323], ["B", 0.4217, 0.899, 0.7267], ["O", 0.3136, 0.6613, 0.6322], ["O", 0.5925, 0.8416, 0.8991], ["O", 0.7662, 0.8804, 0.6758], ["B", 0.8581, 0.4408, 0.9496], ["O", 0.4193, 0.4404, 0.8498], ["O", 0.558, 0.8003, 0.8441], ["Sn", 0.1711, 0.2919, 0.705], ["Sn", 0.3954, 0.5489, 0.7621], ["O", 0.9595, 0.1158, 0.7539], ["O", 0.6773, 0.5658, 0.9186], ["O", 0.823, 0.3989, 0.9225], ["Sn", 0.936, 0.0609, 0.8257], ["O", 0.6505, 0.8207, 0.9602], ["N", 0.3594, 0.8517, 0.7537], ["O", 0.1691, 0.3313, 0.9596], ["O", 0.3553, 0.1889, 0.9603], ["B", 0.6639, 0.5767, 0.9473], ["Sn", 0.6942, 0.9917, 0.6544], ["Sn", 0.8906, 0.6963, 0.8184], ["O", 0.8312, 0.1638, 0.6314], ["N", 0.9969, 0.5273, 0.9601], ["B", 0.4165, 0.2225, 0.9345], ["O", 0.4575, 0.6422, 0.7241], ["Sn", 0.2698, 0.275, 0.8264], ["Sn", 0.4771, 0.1572, 0.6535], ["N", 0.5023, 0.9811, 0.6385], ["Sn", 0.8202, 0.3278, 0.6518], ["O", 0.9707, 0.5022, 0.6307], ["O", 0.4839, 0.6859, 0.6747], ["N", 0.3403, 0.8035, 0.9136]]}, "definitions": "The barrier for holes is the channel's valence edge less the insulator's, and that for electrons is the insulator's conduction edge less the channel's. By our own rule, the glass's valence edge passes over one filled level for every 20 anions, which in oxides usually puts it 0.2 to 0.7 eV under the highest, and with nitrogen can put it further. Its conduction edge passes over up to as many empty levels that are spread over fewer than ten atoms.", "notes_on_the_results": {"known_limit": "Against 12 measured cases on GaN and SiC, ten of this method's conduction edges were within about 0.8 eV, as often high as low. MgO's was about 3 eV too low, and that of an oxide of Al and Ti 1.5 eV too high. So a change in the barrier for electrons between insulators was no better than predicting none. "}, "run_times": ["r²SCAN and HSE06 on the channel's crystal (4 atoms): 11 s on 16 vCPUs (Intel Xeon).", "melt, quench and vibrations of the glass with PET-MAD, 6 runs (109 atoms): 1,621 to 2,051 s each on 4 vCPUs (Intel Xeon).", "r²SCAN relaxation of the glass in the DFT code, 6 runs (109 atoms): 328 to 994 s each on 16 vCPUs (AMD EPYC).", "levels of the glass in the DFT code, once with HSE06 and twice with dielectric-dependent PBE0, 5 runs (109 atoms): 245 to 490 s each on 16 vCPUs (AMD EPYC, Intel Xeon).", "melt and quench of the insulator on the channel with PET-MAD, 10 runs (299 atoms): 1,673 to 3,297 s each on 16 vCPUs (AMD EPYC).", "r²SCAN relaxation of the stack in the DFT code, 10 runs (389 atoms): 544 to 1,354 s each on 16 vCPUs (AMD EPYC)."]}